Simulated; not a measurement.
{"formula": "NiPt3", "space_group": "Pmmm", "property": "magnetocrystalline anisotropy and orbital moments", "method": {"name": "r²SCAN with spin–orbit coupling, in the projected form, by second variation, summed by tetrahedra", "program": "dft", "known_error": "On 20 ferromagnetic metals in our tests, given their measured structures and orders, it had the measured easy direction for 16 and the anisotropy constant within a factor of two for 10, but another order can reverse its sign. r²SCAN has no unique form for spins that can tilt. On 60 random magnets with small cells, in the DFT code but with smearing, older PAW data and coarser k-meshes, the spin–orbit part in its multicollinear form, which we trust less, differed from the projected form's by a median of 21%, and had the other sign for 6. In the projected form, second variation came within 10% of self-consistent runs for 56 of the 58 of those that had both."}, "notes": ["The anisotropy field is 2K/M, the magnetic hardness is √(K/μ₀M²), and the bound on the energy product is for a coercivity as large as that field.", "With so heavy an element, second variation can be a third off a self-consistent result.", "The anisotropy is for 0 K, and includes the dipolar energy. We haven't tested the orbital moments against measurements.", "An element's sites are numbered as they come in the structure.", "The remaining notes are on the crystal's structure and ground state.", "r²SCAN can give a metal moments that are too large, or that the real one lacks, and can choose the wrong order."], "values": {"anisotropy_constant_MJ_per_m3": 0.78, "anisotropy_energy_meV_per_magnetic_atom": 0.28, "easy_axis": "b", "hard_axis": "a", "direction_is_clear_of_the_k_point_error": true, "anisotropy_field_T": 4.6, "magnetic_hardness_parameter": 2.32, "bound_on_the_energy_product_kJ_per_m3": 36, "spin_magnetisation_T": 0.43, "orbital_moments_μB": {"spins along b": {"Ni": 0.018, "Pt1": 0.088, "Pt2": 0.08}, "spins along c": {"Ni": 0.017, "Pt1": 0.067, "Pt2": 0.1}}}, "structure": {"cell": {"a": 2.739, "b": 3.799, "c": 5.514}, "sites": [["Ni", "1a", 0, 0, 0], ["Pt", "1c", 0, 0, 0.5], ["Pt", "2t", 0.5, 0.5, 0.239]], "relaxed_in": "r²SCAN", "starting_structure": "a calculated one from the Alexandria database"}, "ground_state": {"method": "r²SCAN", "program": "dft", "energy_above_hull_meV_per_atom": 47, "magnetic_order": "ferromagnetic"}, "notes_on_the_results": {"notes": ["Spin–orbit coupling is added to the collinear state by second variation. In r²SCAN the spin moments within atomic spheres are Ni 1.04, Pt1 0.37, Pt2 0.40 μB. The magnetic atoms are taken to be those of Ni.", "The easiest direction is b. Spins along c cost 0.279 meV per magnetic atom more, and along a, the hardest, 1.405. The barrier between the first two is K = 0.78 MJ/m³, to within about 0.25 from the k-points and how they are summed.", "In meV per magnetic atom, the energy along c less that along b is made of +0.161 from spin–orbit coupling in second variation with smearing, +0.116 from removing the smearing and +0.002 from the dipolar fields between the atoms (without a sample's shape). Half the change in each element's spin–orbit energy is Ni +0.204, Pt −0.443. That splits what two elements cause together equally between them, and would add up to the first part if second order were exact. Here the shares add up to −0.239, which is far from it, so they are at best a rough guide to which element causes the anisotropy.", "Orbital moments are means over a site's atoms, projected on orthogonalised (Löwdin) atomic orbitals, in second variation, and positive where parallel to the atom's spin.", "The dipolar part is summed over the spin density of the run without spin–orbit coupling. It leaves out each atom's field on itself, taking an atom to be all the points that lie nearest to it.", "In its projected form, r²SCAN sees the spin density only along the direction that is being tested, so a tilt of the spins away from that direction has no exchange field.", "By the DFT code's own check, the state without spin–orbit coupling may be unstable. No lower one was sought, and it could have another anisotropy.", "The finest k-mesh has 24,192 points. The directions' energies are summed on it by tetrahedra, which have no smearing but converge more slowly with the k-mesh. The density, the spin and orbital moments and the elements' shares have a Gaussian smearing of 0.1 eV. The PAW data and the cutoff, of 627 eV, are the defaults of the DFT code.", "The remaining notes are on the crystal's structure and ground state.", "Another structure of this formula, one built by analogy with a form of CoPt₃, in space group R-3m, lies 43 meV per atom below the crystal."]}, "run_times": {"this_property": ["r²SCAN single point (4 atoms, 896 k-points, spin-polarised): 29 s on 4 vCPUs (Intel Xeon).", "NumPy and SciPy, dipolar sum over the spin density: 2 s on 4 vCPUs (Intel Xeon).", "r²SCAN single point with force-theorem magnetic anisotropy, continued from the converged state, 2 runs (4 atoms, 896 k-points, spin-polarised): 3.5 min (7,168-point k-mesh for the non-self-consistent bands) and 6.9 min (24,192-point k-mesh for the non-self-consistent bands) on 4 vCPUs (Intel Xeon).", "Together these used 44 vCPU-minutes."]}}